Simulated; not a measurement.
{"formula": "Na3La2(BO3)3", "space_group": "Amm2", "property": "effective masses", "method": {"name": "r²SCAN without spin–orbit coupling or phonons, as the bare bands' conductivity masses, averaged over each edge's carriers at 300 K", "program": "The DFT code and BoltzTraP2 26.3.1", "known_error": "We have no test on bands as narrow as its holes', whose masses depend strongly on the functional, and whose real carriers often hop as small polarons, while in our tests the electrons' masses of 12 semiconductors were 8% off HSE06's."}, "notes": ["A carrier's mass is the harmonic mean over directions.", "The distance to the next band is the least at one k-point, among the states within 0.1 eV of the edge.", "The remaining notes are on the crystal's structure and ground state.", "The gap in r²SCAN is typically 20 to 30% too narrow, by our tests."], "values": {"electron_mass_mₑ": 0.61, "electron_masses_by_direction_mₑ": {"along c": 0.58, "along a": 0.58, "along b": 0.69}, "electron_density_of_states_mass_mₑ": 0.6, "effective_density_of_conduction_states_at_300_K_per_cm3": 1.2e+19, "conduction_bottom_at": "Γ", "distance_to_the_next_conduction_band_eV": 1.09, "hole_mass_mₑ": 5.2, "hole_masses_by_direction_mₑ": {"along a": 2.8, "along b": 6.9, "along c": 14}, "hole_density_of_states_mass_mₑ": 7.0, "effective_density_of_valence_states_at_300_K_per_cm3": 4.6e+20, "valence_top_at": "Γ", "distance_to_the_next_valence_band_eV": 0.05}, "structure": {"cell": {"a": 5.145, "b": 11.321, "c": 7.293}, "sites": [["Na", "2a", 0, 0, 0], ["Na", "2a", 0, 0, 0.4152], ["Na", "2b", 0.5, 0, 0.664], ["La", "4e", 0.5, 0.2128, 0.2892], ["B", "2b", 0.5, 0, 0.0614], ["B", "4d", 0, 0.215, 0.6118], ["O", "2b", 0.5, 0, 0.252], ["O", "4d", 0, 0.1744, 0.1923], ["O", "4e", 0.5, 0.1048, 0.9691], ["O", "8f", 0.233, 0.1586, 0.5774]], "relaxed_in": "r²SCAN", "starting_structure": "a calculated one from the Materials Project"}, "ground_state": {"method": "r²SCAN", "program": "dft", "energy_above_hull_meV_per_atom": 0, "magnetic_order": "none"}, "run_times": {"this_property": ["r²SCAN single point with band energies, 2 runs (17 atoms, 48 k-points): 16 s (bands at 1 k-point) and 20 s (bands at 52 k-points) on 4 vCPUs (AMD EPYC).", "r²SCAN single point with band energies, 4 runs (17 atoms, 48 k-points): from 12 s (bands at 157 k-points) to 22 s (bands at 320 k-points) on 16 vCPUs (AMD EPYC), summing to 62 s.", "BoltzTraP2, band interpolation and Boltzmann transport (17 atoms, 5 bands, 279 irreducible k-points): 4 s on 4 vCPUs (Intel Xeon).", "Together these used 19 vCPU-minutes."]}}